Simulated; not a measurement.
{"formula": "NaBePO4", "space_group": "P2_1/c", "property": "relaxed structure and ground state", "method": {"name": "HSEsol", "program": "dft", "in_general": "The crystal is relaxed with density functional theory in a plane-wave PAW code, using HSEsol, a hybrid of PBEsol with a quarter of exact exchange at short range, with spin. DFT starts from a learned potential's guess (PET-MAD or PET-OMat) where that lies near the starting structure, and from the starting structure too where the guess goes far. A few collinear magnetic orders are tried wherever a moment survives, and the relaxation keeps the starting symmetry unless such an order lowers it. All this is at 0 K, for perfectly ordered crystals, without zero-point energy, spin–orbit coupling, a Hubbard U or long-range dispersion forces. Here r²SCAN relaxes each crystal first and searches its magnetic orders. HSEsol then relaxes it again on a coarser k-mesh, and its energy is corrected to the usual mesh by the change that r²SCAN shows between the two. In HSE06, where we tested it, that leaves an error of about 2 meV per atom in an insulator, and up to 20 in a metal. Where both functionals give a crystal no moments and a gap of over 0.15 eV, and r²SCAN shows that the coarser mesh displaces its structure, that is corrected in the same way.", "caveats": ["HSEsol keeps HSE06's screening length, which HSE06's authors chose partly by its agreement with 13 solids' measured band gaps, and this crystal may have been among them."]}, "values": {"volume_Å3_per_atom": 10.53, "density_g_per_cm3": 2.86, "formation_energy_eV_per_atom": -2.648, "band_gap_eV": 7.65, "least_direct_gap_eV": 7.65, "magnetic_order": "none"}, "structure": {"cell": {"a": 8.082, "b": 7.761, "c": 16.247, "beta": 119.76}, "sites": [["Na", "4e", 0.0032, 0.0015, 0.2494], ["Na", "4e", 0.2975, 0.0342, 0.0687], ["Na", "4e", 0.3565, 0.0304, 0.5882], ["Be", "4e", 0.018, 0.1679, 0.4195], ["Be", "4e", 0.3196, 0.1673, 0.2406], ["Be", "4e", 0.3421, 0.6673, 0.4093], ["P", "4e", 0.0256, 0.71, 0.9187], ["P", "4e", 0.3171, 0.7149, 0.7372], ["P", "4e", 0.3402, 0.2117, 0.9086], ["O", "4e", 0.0711, 0.2474, 0.5224], ["O", "4e", 0.1025, 0.5261, 0.936], ["O", "4e", 0.1189, 0.232, 0.6865], ["O", "4e", 0.1273, 0.2242, 0.876], ["O", "4e", 0.1929, 0.6661, 0.4481], ["O", "4e", 0.2088, 0.6638, 0.1528], ["O", "4e", 0.2482, 0.7348, 0.8091], ["O", "4e", 0.2762, 0.5295, 0.7006], ["O", "4e", 0.3843, 0.0289, 0.8906], ["O", "4e", 0.3929, 0.1631, 0.3526], ["O", "4e", 0.4549, 0.2464, 0.5149], ["O", "4e", 0.469, 0.2485, 0.2129]], "relaxed_in": "HSEsol", "starting_structure": "a measured one from the Crystallography Open Database", "before_relaxation": {"space_group": "P2_1/c", "cell": {"a": 8.178, "b": 7.818, "c": 16.312, "beta": 120.09}, "sites": [["Na", "4e", 0.0022, 0.0046, 0.2499], ["Na", "4e", 0.2945, 0.0305, 0.0682], ["Na", "4e", 0.3573, 0.0288, 0.5881], ["Be", "4e", 0.0199, 0.1693, 0.419], ["Be", "4e", 0.3191, 0.1699, 0.2411], ["Be", "4e", 0.3419, 0.671, 0.409], ["P", "4e", 0.0256, 0.7098, 0.9187], ["P", "4e", 0.3178, 0.7142, 0.7372], ["P", "4e", 0.3395, 0.2113, 0.9084], ["O", "4e", 0.0699, 0.248, 0.5223], ["O", "4e", 0.1021, 0.5276, 0.9358], ["O", "4e", 0.1193, 0.2314, 0.6855], ["O", "4e", 0.1279, 0.223, 0.8762], ["O", "4e", 0.1922, 0.6674, 0.4473], ["O", "4e", 0.2092, 0.6652, 0.1542], ["O", "4e", 0.2505, 0.7322, 0.8094], ["O", "4e", 0.2775, 0.5298, 0.7006], ["O", "4e", 0.3836, 0.0299, 0.8904], ["O", "4e", 0.3921, 0.1645, 0.353], ["O", "4e", 0.4534, 0.2466, 0.5134], ["O", "4e", 0.4707, 0.2499, 0.2137]]}}, "measured": ["The calculation began from the structure of COD 9009570 (Tschermaks Mineralogische und Petrographische Mitteilungen 20 1 1973)."], "notes_on_the_results": {"notes": ["Relaxed NaBePO₄: space group P2_1/c, 84 atoms in the primitive cell, 10.53 Å³ per atom, 2.86 g/cm³", "Neighbours: Na1 has 12 O at 2.49 to 3.12 Å and 3 Be (1 at 2.93, 1 at 2.99 and 1 at 3.00 Å) [distorted NaO₁₂ icosahedron]. Na2 and Na3 have 6 O at 2.29 to 2.64 Å [more O from 3.10 Å]. Be1, Be2 and Be3 have 4 O at 1.61 to 1.63 Å [BeO₄ tetrahedron, angles 106 to 115°]. P1, P2 and P3 have 4 O at 1.53 to 1.54 Å. O1, O2, O8 and O9 have 1 P at 1.53 Å, 1 Be at 1.62 to 1.63 Å and 2 Na (1 at 2.29 to 2.37 and 1 at 2.62 to 2.82 Å). O3, O4, O7, O11 and O12 have 1 P at 1.53 to 1.54 Å, 1 Be at 1.61 to 1.63 Å and 2 Na at 2.41 to 2.78 Å. O5, O6 and O10 have 1 P at 1.53 Å, 1 Be at 1.61 Å and 2 Na (1 at 2.31 to 2.46 and 1 at 3.01 to 3.12 Å). The shortest Na–Be distance is 2.90 Å, Na–P 3.10 Å, Na–Na 3.41 Å and Be–Be 3.80 Å.", "Formation energy: −2.648 eV per atom, from bcc Na (space group Im-3m), hcp Be (space group P6_3/mmc), black P (space group Cmce; measured enthalpies usually start from red P or else from white P, which lies higher) and O₂ molecules.", "Magnetism: no moments.", "r²SCAN had relaxed the crystal to 10.66 Å³ per atom.", "Band gap (HSEsol): 7.65 eV, direct, at Γ. On this structure r²SCAN's gap is 6.61 eV, and direct."]}, "run_times": {"this_calculation": ["The learned potential PET-MAD, first guess at the structure, which DFT may not use (84 atoms): 14 s on 4 vCPUs (Intel Xeon).", "r²SCAN single point, 3 runs (84 atoms): from 19 s (12 k-points, spin-polarised) to 26 s (48 k-points) on 16 vCPUs (AMD EPYC), summing to 69 s.", "r²SCAN single point (84 atoms, 4 k-points): 28 s on 4 vCPUs (Intel Xeon).", "r²SCAN relaxation (84 atoms, 12 k-points, 5 steps): 13 s on 16 vCPUs (AMD EPYC).", "HSEsol relaxation (84 atoms, 4 k-points, 6 steps): 15 min on 16 vCPUs (AMD EPYC).", "r²SCAN single point with band energies, 2 runs (84 atoms, 12 k-points): 14 s (bands at 5 k-points) and 40 s (bands at 43 k-points) on 16 vCPUs (AMD EPYC).", "HSEsol single point (84 atoms, 8 k-points): 3.7 min on 32 vCPUs (AMD EPYC).", "Together these used 6.7 vCPU-hours."]}}